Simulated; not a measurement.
{"material": "amorphous Si₆₄Mg₃₆ oxynitride with 63% N", "family": "silicate glasses and oxynitrides", "design": {"base": "Si", "second": "Mg", "second_percent": 36, "third": null, "third_percent": 0, "fourth": null, "fourth_percent": 0, "nitrogen": 63}, "nominal_atomic_percent": {"Mg": 16.02, "N": 34.96, "O": 20.53, "Si": 28.48}, "method": "One cell of this glass, which learned potentials quenched from the melt and DFT then relaxed. One cell's values scatter about the glass's. Springs kept the hot anions from pairing. So fast a quench leaves more disorder than a real glass has, and the composition may really crystallise or unmix. VASP then calculated the cells in r²SCAN+rVV10 at one k-point, without spin. A learned potential proposes how the ions follow a strain or a field, and directions in which it slides are pinned. That can leave one cell's modulus a fifth too high. The moduli are Voigt's averages, an upper bound. Neighbours are counted within 1.32 times the cation's usual distance to its three nearest anions, and their means are over the cations. The mean bond length averages each kind of bond's median. The formation energy is from the elements' crystals and molecules, with no correction. The electrons' responses are plain r²SCAN's. The spectrum is of independent electrons on a finer mesh, with the empty bands raised by HSE06's shift. Tauc's line is fitted where α is 30,000 to 200,000 per cm, and no gap is given where it ends well below the cells' lowest transitions. The index is at 633 nm, from ε∞ in a finite field, with that spectrum's dispersion.", "check_against_measurements": {"summary": "Against measurements on dense films and bulk glasses of oxides and oxynitrides, this method's mean error, and its root-mean-square error in a change, were: density 1% low and 5% (45 cases); Young's modulus 18% low and 21% (29 cases); index 1% high and 3% (34 cases); dielectric constant κ 3% low and 37% (76 cases); Tauc gap 13% low and 23% (31 cases, and 1 with no value). Over amorphous materials of all sorts, they were 1% high and 2% for 50 bond lengths, and 1% high and 13% for 53 coordination numbers. No formation energy or thermal conductivity was compared.", "properties": {"density": {"bar": "met", "least_change_taken_as_resolved": "12%"}, "Young's modulus": {"bar": "missed, with an error in a change of 21% (23% among films), against a bar of 11% and 64% for predicting no change", "least_change_taken_as_resolved": "26%"}, "refractive index": {"bar": "missed, with an error in a change of 4.1% among films, against a bar of 3.5% and 19% for predicting no change", "least_change_taken_as_resolved": "7%"}, "dielectric constant κ": {"bar": "missed, with an error in a change of 37% (45% among films), against a bar of 15% and 90% for predicting no change", "least_change_taken_as_resolved": "45%"}, "Tauc gap": {"bar": "missed, with an error in a change of 23%, against a bar of 9% and 39% for predicting no change", "least_change_taken_as_resolved": "26%"}, "mean bond length": {"bar": "missed, with an error in a change of 2.7% among films, against a bar of 2% and 22% for predicting no change", "least_change_taken_as_resolved": "4%"}, "mean coordination number": {"bar": "missed, with an error in a change of 13% (15% among films), against a bar of 10% and 69% for predicting no change", "least_change_taken_as_resolved": "17%"}}}, "atoms_in_the_cell": {"Mg": 17, "N": 36, "O": 21, "Si": 29}, "density_g_per_cm3": 2.921, "youngs_modulus_gpa": 170.354, "mean_coordination": 4.348, "mean_bond_length_angstrom": 1.881, "formation_energy_ev_per_atom": -1.788, "static_dielectric_constant": 9.484, "refractive_index": 1.866, "tauc_gap_ev": 4.757, "bulk_modulus_gpa": 125.317, "shear_modulus_gpa": 66.887, "electronic_dielectric_constant": 3.394, "hse06_gap_between_levels_at_gamma_ev": 4.031, "failures": [], "structure_from_the_learned_potential": {"cubic_cell_side_angstrom": 10.575, "positions_angstrom": {"Mg": [[6.357, 0.138, 9.484], [9.816, 1.427, 5.346], [9.807, 3.938, 0.208], [6.898, 5.133, 9.565], [4.808, 5.563, 1.241], [7.706, 2.228, 3.235], [5.587, 0.358, 3.078], [0.828, 7.851, 8.156], [1.803, 4.297, 8.979], [1.532, 3.263, 5.643], [6.525, 5.757, 4.513], [8.921, 9.005, 7.468], [1.889, 7.502, 1.225], [7.21, 8.19, 2.054], [3.746, 2.709, 10.449], [4.552, 10.391, 7.4], [2.02, 9.625, 3.877]], "N": [[7.604, 7.737, 5.429], [2.947, 5.822, 2.318], [9.651, 8.076, 9.604], [1.08, 4.774, 7.146], [8.217, 5.006, 5.602], [9.732, 6.849, 7.147], [0.749, 3.676, 1.586], [6.14, 1.538, 4.733], [10.47, 3.556, 4.422], [8.282, 2.347, 6.257], [3.697, 5.319, 7.773], [8.231, 4.21, 2.905], [3.582, 0.41, 2.68], [2.571, 7.423, 9.511], [4.817, 9.31, 9.218], [2.317, 7.457, 6.701], [5.006, 8.813, 6.302], [9.303, 8.966, 3.303], [6.516, 4.037, 7.826], [5.563, 2.08, 9.8], [9.188, 10.386, 0.835], [4.517, 2.827, 6.954], [2.342, 10.336, 8.506], [7.047, 8.715, 0.111], [9.618, 1.377, 3.089], [8.363, 2.448, 10.479], [1.017, 10.119, 2.195], [10.481, 7.044, 1.483], [8.271, 10.347, 5.688], [0.102, 5.507, 9.588], [6.342, 4.199, 0.812], [9.638, 6.375, 4.157], [3.131, 4.778, 10.488], [5.292, 6.532, 9.881], [6.285, 0.888, 7.535], [1.409, 7.713, 3.603]], "O": [[0.109, 1.284, 9.552], [2.363, 2.5, 8.911], [3.381, 3.121, 1.906], [3.8, 7.549, 4.381], [1.559, 1.914, 3.482], [6.919, 8.007, 8.088], [3.605, 2.551, 4.509], [2.441, 1.089, 0.303], [8.399, 5.71, 0.402], [9.062, 4.27, 8.058], [1.06, 1.285, 6.321], [0.223, 9.47, 7.112], [2.655, 9.85, 5.772], [2.564, 5.326, 5.054], [6.555, 6.323, 2.436], [2.928, 9.213, 0.619], [6.49, 1.595, 1.775], [8.432, 10.462, 9.133], [6.719, 9.419, 3.452], [5.764, 6.208, 6.444], [5.37, 4.283, 5.191]], "Si": [[3.104, 1.989, 3.081], [2.435, 10.524, 1.482], [9.191, 1.027, 10.188], [9.949, 10.407, 2.373], [8.021, 3.848, 6.866], [3.677, 6.1, 9.375], [2.367, 5.797, 6.667], [5.097, 4.657, 6.91], [3.198, 9.008, 9.541], [10.369, 7.506, 3.103], [6.246, 7.761, 6.576], [9.263, 4.688, 4.181], [3.492, 8.272, 5.861], [7.207, 1.057, 6.084], [7.458, 5.088, 1.73], [1.719, 1.143, 9.398], [5.96, 8.065, 9.526], [8.646, 9.19, 10.312], [1.488, 10.403, 6.896], [9.878, 6.684, 10.56], [8.924, 6.601, 5.709], [5.008, 2.653, 5.316], [0.211, 2.71, 2.969], [5.743, 2.412, 8.105], [2.306, 4.449, 1.476], [6.713, 2.559, 0.462], [10.242, 5.404, 7.908], [7.984, 9.208, 4.487], [2.582, 6.525, 3.845]]}}, "structure_relaxed_by_dft": {"cubic_cell_side_angstrom": 10.554, "positions_angstrom": {"Mg": [[6.347, 0.137, 9.478], [9.804, 1.437, 5.334], [9.783, 3.927, 0.203], [6.876, 5.114, 9.556], [4.795, 5.555, 1.247], [7.686, 2.216, 3.243], [5.575, 0.362, 3.076], [0.825, 7.846, 8.135], [1.8, 4.277, 8.944], [1.544, 3.25, 5.626], [6.5, 5.769, 4.513], [8.906, 9.007, 7.466], [1.895, 7.483, 1.219], [7.165, 8.176, 2.051], [3.724, 2.704, 10.432], [4.541, 10.371, 7.396], [1.998, 9.627, 3.874]], "N": [[7.577, 7.715, 5.403], [2.942, 5.81, 2.308], [9.634, 8.058, 9.581], [1.072, 4.766, 7.115], [8.197, 4.995, 5.593], [9.709, 6.846, 7.136], [0.742, 3.667, 1.587], [6.129, 1.534, 4.728], [10.455, 3.543, 4.421], [8.27, 2.34, 6.257], [3.685, 5.311, 7.758], [8.235, 4.182, 2.887], [3.571, 0.4, 2.679], [2.558, 7.402, 9.505], [4.811, 9.294, 9.206], [2.31, 7.445, 6.674], [5.0, 8.806, 6.29], [9.281, 8.944, 3.286], [6.498, 4.028, 7.821], [5.54, 2.074, 9.789], [9.172, 10.378, 0.822], [4.503, 2.828, 6.94], [2.336, 10.306, 8.489], [7.036, 8.704, 0.115], [9.593, 1.369, 3.091], [8.332, 2.451, 10.447], [1.005, 10.09, 2.175], [10.471, 7.008, 1.477], [8.261, 10.317, 5.683], [0.11, 5.49, 9.566], [6.317, 4.192, 0.822], [9.611, 6.362, 4.142], [3.118, 4.761, 10.462], [5.284, 6.513, 9.868], [6.272, 0.884, 7.527], [1.41, 7.703, 3.595]], "O": [[0.11, 1.301, 9.524], [2.381, 2.489, 8.875], [3.371, 3.109, 1.9], [3.812, 7.527, 4.365], [1.554, 1.9, 3.477], [6.911, 7.999, 8.076], [3.595, 2.559, 4.495], [2.431, 1.088, 0.301], [8.379, 5.688, 0.396], [9.041, 4.273, 8.046], [1.069, 1.29, 6.307], [0.223, 9.457, 7.09], [2.654, 9.833, 5.753], [2.57, 5.311, 5.034], [6.553, 6.31, 2.442], [2.939, 9.191, 0.628], [6.473, 1.587, 1.78], [8.422, 10.439, 9.095], [6.699, 9.408, 3.445], [5.764, 6.198, 6.452], [5.367, 4.28, 5.181]], "Si": [[3.098, 1.979, 3.076], [2.429, 10.499, 1.478], [9.168, 1.036, 10.153], [9.919, 10.386, 2.365], [7.999, 3.839, 6.863], [3.667, 6.084, 9.362], [2.361, 5.784, 6.643], [5.085, 4.654, 6.899], [3.196, 8.98, 9.526], [10.351, 7.489, 3.089], [6.24, 7.754, 6.563], [9.247, 4.672, 4.174], [3.495, 8.256, 5.841], [7.199, 1.048, 6.079], [7.447, 5.069, 1.729], [1.719, 1.141, 9.367], [5.951, 8.047, 9.513], [8.634, 9.174, 10.29], [1.492, 10.384, 6.879], [9.864, 6.665, 10.534], [8.907, 6.591, 5.698], [4.996, 2.649, 5.307], [0.205, 2.699, 2.963], [5.723, 2.399, 8.094], [2.297, 4.439, 1.47], [6.688, 2.554, 0.468], [10.225, 5.397, 7.888], [7.97, 9.187, 4.473], [2.583, 6.515, 3.83]]}}, "run_times": ["melt and quench on the learned potential PET-MAD-S 1.6, 6 runs (97 to 103 atoms): 5,450 to 7,848 s each on 4 vCPUs (AMD EPYC).", "r²SCAN+rVV10 relaxation in VASP, 6 runs (97 to 103 atoms): 172 to 270 s each on 16 vCPUs (AMD EPYC, Intel Xeon).", "r²SCAN response to a field in VASP, 4 runs (97 to 103 atoms): 498 to 594 s each on 16 vCPUs (AMD EPYC, Intel Xeon).", "r²SCAN+rVV10 force constants in VASP, 4 runs (97 to 103 atoms): 315 to 1,181 s each on 16 vCPUs (AMD EPYC, Intel Xeon).", "r²SCAN+rVV10 elastic constants in VASP, 6 runs (97 to 103 atoms): 499 to 957 s each on 16 vCPUs (AMD EPYC, Intel Xeon).", "HSE06 levels in VASP, 4 runs (97 to 103 atoms): 77 to 120 s each on 16 vCPUs (Intel Xeon).", "r²SCAN optical spectrum in VASP, 4 runs (97 to 103 atoms): 317 to 397 s each on 16 vCPUs (AMD EPYC, Intel Xeon)."]}